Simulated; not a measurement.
{"formula": "BaSrYWO6", "space_group": "P2", "property": "Bader charges", "method": {"name": "r²SCAN+U (U = 3 eV on W), with Bader's analysis of the density", "program": "our DFT code", "known_error": "In our tests on over 100 crystals, our DFT code's and VASP's mean charges of an element differed by 0.01 e in the median, and by about 0.3 e at most, in perchlorates, where our DFT code's match a calculation with all the electrons."}, "notes": ["A Bader charge is not an oxidation state: in a salt it's usually smaller, and in an alloy it also counts how the atoms share the space.", "Our own script averages the atoms' charges, and gives any maximum of the density on a bond between two like atoms of a non-metal or metalloid to those atoms.", "The values leave out spin–orbit coupling.", "The remaining notes are on the crystal's structure and ground state.", "The gap in r²SCAN+U may be too narrow, but a U on Mo or W can also open a gap in a crystal that is really a metal.", "The magnetic orders were compared without spin–orbit coupling, which is strong on W, and can change which is lowest.", "r²SCAN+U can choose the wrong magnetic order, or give one to a crystal that really has none.", "A U can give moments to a compound with one d electron that really has none, as it does the metal SrVO₃, and VO₂, whose ions really pair.", "With a U, an order of the d orbitals can distort a crystal far more than it really does."], "caution": "The crystal's structure or ground state is in some doubt; see the notes after the results.", "structure": {"cell": {"a": 8.286, "b": 8.442, "c": 8.294, "beta": 90.11}, "sites": [["Ba", "1a", 0, 0, 0], ["Ba", "1b", 0, 0.008, 0.5], ["Ba", "1c", 0.5, 0.503, 0], ["Ba", "1d", 0.5, 0.0043, 0.5], ["Sr", "1a", 0, 0.5053, 0], ["Sr", "1b", 0, 0.502, 0.5], ["Sr", "1c", 0.5, 0.0084, 0], ["Sr", "1d", 0.5, 0.5115, 0.5], ["Y", "2e", 0.2502, 0.2562, 0.2496], ["Y", "2e", 0.2502, 0.7535, 0.7507], ["W", "2e", 0.2514, 0.2581, 0.7499], ["W", "2e", 0.2512, 0.7516, 0.2506], ["O", "2e", 0.0117, 0.2808, 0.7138], ["O", "2e", 0.0213, 0.7331, 0.2866], ["O", "2e", 0.2096, 0.731, 0.012], ["O", "2e", 0.2127, 0.2751, 0.9786], ["O", "2e", 0.2344, 0.0188, 0.762], ["O", "2e", 0.2335, 0.9916, 0.2398], ["O", "2e", 0.2744, 0.4939, 0.7319], ["O", "2e", 0.2752, 0.5167, 0.2666], ["O", "2e", 0.2838, 0.2486, 0.5207], ["O", "2e", 0.288, 0.7624, 0.4882], ["O", "2e", 0.4786, 0.7761, 0.21], ["O", "2e", 0.4879, 0.2327, 0.7913]], "relaxed_in": "r²SCAN+U (U = 3 eV on W)", "starting_structure": "a calculated one from the Materials Project"}, "values": {"mean_charges_e": {"Ba": 1.57, "Sr": 1.64, "Y": 2.2, "W": 2.87, "O": -1.38}, "mean_basin_volumes_Å3": {"Ba": 22.3, "Sr": 17.2, "Y": 11.9, "W": 9.5, "O": 14.0}}, "ground_state": {"method": "r²SCAN+U", "program": "our DFT code", "energy_above_hull_meV_per_atom": 28, "magnetic_order": "ferromagnetic", "kind_of_order_is_decided_in_this_method": false}, "notes_on_the_results": {"notes": ["The remaining notes are on the crystal's structure and ground state.", "The crystal's relaxation began in space group P222 with 40 atoms in the primitive cell, and didn't keep that symmetry.", "The lowest calculated mixture of competing phases rests on the fitted energy of W, with which that metal's compounds are usually off by 0.1 eV for each of its atoms, and seldom by over 0.3. Alloys and other metal-rich compounds of W are left out in r²SCAN+U, and one of them might lower the mixture.", "The magnetic order is undecided, since the lowest states are too close to rank with confidence.", "The gap depends on the order: in r²SCAN+U and on the same k-points, another state, with opposed spins and no net moment, has a gap that is 0.23 eV wider."]}, "run_times": {"this_property": ["Our DFT code, r²SCAN+U single point with Bader charges (40 atoms, 96 k-points, spin-polarised): 7.1 min on 16 vCPUs (Intel Xeon)."]}}